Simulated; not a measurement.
{"formula": "Y6AsS5", "space_group": "C2/m", "property": "optical response and colour of a metal", "method": {"name": "r²SCAN", "program": "dft", "known_error": "In our tests on 21 metals, its reflectance near 633 nm missed the measured one by 4 percentage points in the median, but by 19 to 28 in copper, TiN and AuAl₂, and in an earlier test by 38 in VN."}, "notes": ["The spectrum is that of independent particles, without local fields or spin–orbit coupling. The free electrons' damping isn't calculated, but taken as 0.1 eV. The transitions between bands are smeared by 0.1 eV, and their lifetimes, which would smooth peaks and dips, are left out.", "A reflectance is a flat surface's at normal incidence, and the colour is that of its mirror reflection in daylight. They and ε are means over polarisations. The film is free-standing and has that mean ε, and the sunlight is AM1.5G. The sphere is far smaller than the wavelength, and a value for a range is a mean over photon energy. The dip is the lowest clear local minimum from 390 to 750 nm, and its place is only rough.", "The lowest plasmon is taken as the first energy at which ε₁ rises through zero with an ε₂ under 2, or under 5 if that zero is sharp. The strongest peak of energy loss can lie far higher."], "values": {"unscreened_plasma_energy_of_free_electrons_eV": 5.57, "least_unscreened_plasma_energy_over_polarisations_eV": 5.51, "polarisation_of_plasmon_and_onset": "none, as they are those of the mean ε", "lowest_plasmon_eV": 2.52, "interband_onset_eV": null, "width_of_clear_window_above_plasmon_eV": 0.19, "reflectance_percent": {"450 nm": 5, "550 nm": 59, "633 nm": 81, "650 nm": 83}, "permittivity_at_633_nm": {"ε1": -4.7, "ε2": 1.4}, "dip_in_reflectance": {"wavelength_nm": 450, "reflectance_percent": 5}, "interband_ε2": {"0.5 eV": 15, "0.75 eV": 4.0, "1 eV": 1.9, "1.25 eV": 1.3, "1.5 eV": 1.1, "2 eV": 0.95, "3 eV": 1.5, "5 eV": 4.6}, "plasmonic_quality_−ε1/ε2_at_633_nm": 3.5, "colour_CIELAB": {"L*": 80, "a*": 7, "b*": 77, "C*": 78}, "sunlight_absorbed_by_an_opaque_piece_percent": 29, "daylight_through_a_10_nm_film_percent": 85, "width_of_hyperbolic_range_eV": 0.0, "absorption_of_a_small_sphere_in_water_um2_per_um3": {"400 to 700 nm": 48, "700 to 1350 nm": 3.8}, "mean_interband_ε2_from_800_to_2500_nm": 3.3}, "structure": {"cell": {"a": 6.833, "b": 11.848, "c": 6.827, "beta": 109.55}, "sites": [["Y", "4i", 0.2516, 0, 0.7472], ["Y", "8j", 0.2479, 0.3324, 0.7471], ["As", "2a", 0, 0, 0], ["S", "2d", 0, 0.5, 0.5], ["S", "4g", 0, 0.333, 0], ["S", "4h", 0, 0.166, 0.5]], "relaxed_in": "r²SCAN", "starting_structure": "a calculated one from the Alexandria database"}, "ground_state": {"method": "r²SCAN", "program": "dft", "energy_above_hull_meV_per_atom": 1, "magnetic_order": "none"}, "notes_on_the_results": {"notes": ["The free electrons' plasma energy is 5.57 eV (5.7 perpendicular to the bc plane, 5.5 along c and 5.5 along b). With the transitions between bands, the lowest plasmon lies at 2.52 eV, where the mean ε₁ rises through zero and ε₂, with the free electrons' part, is 1.2.", "The mean ε₂ of the transitions between bands is already over 1 at 0.3 eV, the lowest energy that is looked at, so no onset is given. But it falls under 1 higher up. Counting only energies below 5 eV, it stays there longest from 1.81 eV, and that stretch ends at 2.71 eV. It stays under 1 from the plasmon up to 2.71 eV, which is a clear window of 0.19 eV.", "Between 0.5 and 5 eV, a small sphere of it in water absorbs with its most prominent peak at 2.07 eV, where its cross-section for each volume is 170 μm² per μm³ and ε is −3.5 + 1.3i. The sphere's plasmon needs ε₁ near −3.5 and a small ε₂."]}, "run_times": {"this_property": ["r²SCAN single point with independent-particle optics (12 atoms, 294 k-points, 163 bands, k·p interpolation between the k-points): 71 s on 16 vCPUs (AMD EPYC)."]}}